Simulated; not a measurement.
{"formula": "Mg2NbN3", "space_group": "C2/c", "property": "point defect", "of": {"defect": "Nb vacancy"}, "method": {"name": "HSE06 supercell at one k-point, with the atoms held where r²SCAN left them after a search in PBEsol, and corrected for its size", "program": "VASP 6.6.1, with our DFT code for the band gap and the permittivities, and pydefect 0.10.1 for the correction"}, "notes": ["Charges from +3 to −5 were calculated, in a supercell of 72 atoms whose images lie 9.5 Å apart. There, at one mean-value k-point, away from Γ, VASP relaxed 71 defect structures with PBEsol, and then, with r²SCAN, the best at each charge that the defect held. A relaxation stops, often at its first step in the second functional, once it is predicted to gain under 4 meV more in the first or 8 meV in the second, and that gain is counted. One that runs out of steps may have up to 50 meV left. The size correction (after Kumagai and Oba) uses a static permittivity of 11 to 76 by axis.", "At a charge of −3 or above, the vacancy's holes can bond the anions around it in many ways. So further starting structures brought those anions together, or moved one towards the empty site. The most promising new structures, if any, were also relaxed in r²SCAN, and count where it finds them clearly lower. A still lower one isn't ruled out.", "Only the nearest neighbours are listed, so longer bonds may be left out.", "The remaining notes are on the crystal's structure and ground state.", "The gap in r²SCAN is typically 20 to 30% too narrow, by our tests."], "caution": "Some of these results are doubtful; see the notes after them.", "structure": {"cell": {"a": 9.485, "b": 6.153, "c": 5.7, "beta": 117.83}, "sites": [["Mg", "8f", 0.1649, 0.0806, 0.0772], ["Nb", "4e", 0, 0.4106, 0.25], ["N", "4e", 0, 0.0995, 0.25], ["N", "8f", 0.1563, 0.4303, 0.0736]], "relaxed_in": "r²SCAN", "starting_structure": "a calculated one from the Materials Project"}, "values": {"host_band_gap_eV": 2.31, "stable_charges": null, "transition_levels": [{"charges": "+3/+1", "above_valence_band_eV": 0.96, "below_conduction_band_eV": 1.35}, {"charges": "+1/-4", "above_valence_band_eV": null, "below_conduction_band_eV": null}]}, "ground_state": {"method": "r²SCAN", "program": "our DFT code", "energy_above_hull_meV_per_atom": 0, "magnetic_order": "none"}, "notes_on_the_results": {"notes": ["VASP then ran HSE06 on ten of the defect's structures and on the perfect cell, with the atoms held. Those are the states that were stable in r²SCAN or might become so, and the hybrid hasn't tested any other charge. The valence-band top is the perfect cell's highest level, moved by r²SCAN's step from its k-point to the true top, and the gap of 2.3 eV is HSE06's by our DFT code.", "A hybrid can put a charge's structures and spins in another order than r²SCAN does, and tends to favour bonds between anions. So any other one that r²SCAN had relaxed was to be repeated too, if by r²SCAN's differences of energy it would come within 0.2 eV of being stable in HSE06, or within 0.8 eV where it has more such bonds than r²SCAN's choice. That added two runs, at a charge of +3 and 0, but none of them changes the stable states.", "The level (+3/+1) lies 0.96 eV above the valence-band top and 1.35 eV below the conduction-band bottom. It takes more than one electron at once (negative U), and there the charge +2 lies 0.79 eV higher.", "At a charge of −4, with one unpaired electron and 84% of the atoms' spin on one N, its 5 nearest N (at first 1.91 to 2.15 Å away) move about 0.2 Å outwards. At a charge of +1, one N atom nearby moves 2.0 Å, into the empty site, and then has 2 N at 1.30 to 1.39 Å. At a charge of +3, one N atom nearby moves 3.1 Å, into the empty site, and then has 2 N at 1.18 Å.", "At a charge of +1, HSE06 leaves a force of 1.1 eV/Å, net of any in the perfect cell, on an atom, so that state might gain up to some tenths of an eV by relaxing.", "The study in r²SCAN has these doubts, which the hybrid hasn't tested. With the Fermi level at the conduction-band bottom, Mg on Nb's site and a distant vacancy of Mg together cost 2.6 eV less, so there this vacancy may turn into such a pair.", "Separate calculations, on this crystal or similar ones, suggest that, at a charge of −4 or −5, the vacancy may have a lower structure than this search found, in which an atom of another element has left its own site for the empty one. So the values that this is estimated to change most aren't given, and others may be off by some tenths of an eV. The other values and notes are for the structures that were found, which may persist behind a barrier that wasn't calculated."], "on_the_method": {"known_error": "This sort of defect wasn't checked systematically, but donors' levels deeper than 0.1 eV were 0.3 eV from measured ones on average, and anion vacancies' 0.5 eV."}}, "run_times": {"this_property": ["Our DFT code, r²SCAN single point (12 atoms, 60 k-points): 6 s on 4 vCPUs (Intel Xeon 6975P-C).", "Our DFT code, HSE06 single point with band energies (12 atoms, 60 k-points, bands at 5 k-points): 46 s on 16 vCPUs (AMD EPYC).", "Our DFT code, r²SCAN single point with band energies (12 atoms, 5×5×5 k-mesh, bands at 4 k-points): 9 s on 4 vCPUs (AMD EPYC).", "Our DFT code, r²SCAN DFPT Γ-point phonons, permittivity and Born charges with their ground state (12 atoms, 105 k-points, further k-points of its own for the field's response): 44 s on 16 vCPUs (Intel Xeon).", "pydefect, finite-size charge corrections, 95 runs: 2 to 5 s each on 4 vCPUs, summing to 4.1 min.", "Its runs, timed or not, include those on the perfect crystal, and the semilocal search for the defect's structures."]}}